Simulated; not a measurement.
{"formula": "Ca3La2Pt4", "space_group": "P2_1/c", "property": "plasma frequency and Fermi velocity", "method": {"name": "r²SCAN", "program": "The DFT code and BoltzTraP2 26.3.1", "known_error": "In our tests on 28 metals, its plasma frequencies missed the measured ones by 13% in the median and were mostly too high, most of all in the magnets Fe and FeSn, at 1.7 and 2.6 times the measured."}, "notes": ["BoltzTraP2 interpolated the bands from 2674 irreducible k-points. The sums over the Fermi surface are at 300 K, without spin–orbit coupling. The plasma frequency is Drude's, unscreened. All electrons are taken to have one mean free path λ, which isn't calculated. Correlations that make electrons heavier are left out."], "structure": {"cell": {"a": 7.871, "b": 7.857, "c": 7.542, "beta": 108.54}, "sites": [["Ca", "2a", 0, 0, 0], ["Ca", "4e", 0.2488, 0.177, 0.7552], ["La", "4e", 0.3083, 0.683, 0.9288], ["Pt", "4e", 0.027, 0.6309, 0.1284], ["Pt", "4e", 0.4233, 0.0257, 0.1512]], "relaxed_in": "r²SCAN", "starting_structure": "a calculated one from the Alexandria database"}, "values": {"plasma_frequency_eV": 2.01, "rms_fermi_velocity_1e5_m_per_s": 3.36, "resistivity_times_mean_free_path_1e-16_ohm_m2": 43.9, "lowest_plasma_frequency_eV": 1.82, "highest_plasma_frequency_eV": 2.25, "resistivity_times_mean_free_path_along_best_axis_1e-16_ohm_m2": 35.6, "resistivity_times_mean_free_path_along_worst_axis_1e-16_ohm_m2": 53.1}, "ground_state": {"method": "r²SCAN", "program": "dft", "energy_above_hull_meV_per_atom": 0, "magnetic_order": "none"}, "notes_on_the_results": {"notes": ["The plasma frequency is 2.25 eV at 8° from c, 1.92 at 8° from the normal to the bc plane and 1.82 along b, with a root mean square of 2.01. On their own k-mesh, these sums have 0.34 states per eV and atom at the Fermi level.", "The resistivity times λ is 35.6 × 10⁻¹⁶ Ω m² along c, 46.9 normal to the bc plane and 53.1 along b, with a harmonic mean of 43.9."]}, "run_times": {"this_property": ["r²SCAN single point with band energies, 13 runs (18 atoms, 120 k-points): from 26 s (bands at 57 k-points) to 83 s (bands at 668 k-points) on 16 vCPUs (AMD EPYC), summing to 12 min.", "BoltzTraP2, band interpolation and Boltzmann transport, 5 runs (18 atoms): from 3 s (8 bands, 148 irreducible k-points) to 45 s (8 bands, 2,674 irreducible k-points) on 4 vCPUs (Intel Xeon), summing to 66 s.", "Together these used 3.4 vCPU-hours."]}}